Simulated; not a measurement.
{"step": "CH3CC* → CH2CC* + H*", "face": "D0₂₃-ZrAl₃(110)", "about": "Part of a network of reactions for the thermal atomic layer deposition of ZrAl3 on itself. The slab was cut from the crystal at rev-vdW-DF2's lattice (a = 4.007, c = 17.296 Å), and is 8.6 Å thick, with its lowest 57% of atoms held and Al outermost. In rev-vdW-DF2 it had the lowest surface energy of 26 endings of 5 low-index faces that aren't polar, each in its smallest cell, at chemical potentials midway between those of the film's equilibria with its two neighbouring solids. In rev-vdW-DF2's tests of this slab with Cl, CO and an adatom, a finer k-mesh than the energies' moved an energy of adsorption by up to 0.03 eV (1.9%), a wider cell (where the site was the same) by 0.01 eV (0.7%), and more held layers by 0.05 eV (3.6%), where the percentages are of those energies' mean size. The film is taken to be this form of the crystal, though it may grow in another, or be amorphous.", "method": "Plane-wave PAW DFT in our DFT code. rev-vdW-DF2 made the structures and vibrations, from starts that learned potentials proposed, and r²SCAN+rVV10, optB88-vdW and RPBE are single points on those structures. optB88-vdW is close kin to rev-vdW-DF2, so their agreement shows little, and RPBE has no dispersion, so it binds large fragments too weakly. A star marks what is adsorbed. Each fragment is alone in its cell on a clean face, where a film that grows is crowded and rough. Energies are electronic, with no zero-point energy unless they say so. The slab is Al66Zr18, with its lowest 48 atoms held, in a cell of 1.47 nm² by 25 Å, with a dipole correction. Its k-mesh is 2×2 shifted for structures and 3×3 shifted for energies, which are extrapolated from a Gaussian smearing of 0.2 eV. Each energy had a search for lower electronic states. rev-vdW-DF2's also tested for a magnet, and the other methods have spin only where it found one. Wavenumbers are with the slab held still, so by the reduced mass the stretch of a bond to one of its atoms is too low, by up to about half where that atom is much the lighter. Reactants and products are each at their lowest found, and apart, from runs that aren't among those timed here. Atoms count as bonded within 1.22 times the sum of their covalent radii plus 0.1 Å, and hollows of different stacking aren't told apart.", "search": "The learned potential PET-MAD began 18 scans and 40 guesses with the bonds half made, and refined the lowest, which it also tried at 24 other places. Another learned potential climbed from 32 copies of the lowest tops. DFT tried 1 of the lowest paths, and a lower one may exist. Moves between sites and conformers are taken to be faster than the step. One calculator jumped between all these structures, which is the likely cause of any warning on its trajectory's energy.", "known_errors": ["Against 15 barriers of small molecules on Ru, Rh, Ir and NiAl, derived from measurements (three are those of functionals that match molecular beams, one of them RPBE), the mean absolute error was 0.41 eV (46% of the mean size) in rev-vdW-DF2, 0.50 (55%) in r²SCAN+rVV10, 0.35 (39%) in optB88-vdW and 0.16 (18%) in RPBE. On average rev-vdW-DF2 put the 7 from the gas 0.56 eV (77%) too low, the 5 splittings on the surface 0.29 eV (31%) too low and the 3 recombinations 0.28 eV (22%) too high. In rev-vdW-DF2, 29 differences between them of over 0.2 eV (0.87 on average) were 58% off, and 86% had the right sign. So rev-vdW-DF2 missed our pass mark (0.2 eV and 25%, with differences under 50% off and 85% right in sign). RPBE met it. Trends between faces are barely tested. No measured case had a halogen, a precursor or a large ligand, or was on Mo or a silicide.", "A random 162 steps were searched again on PET-MAD alone, about three times as hard and from another seed. In rev-vdW-DF2 its top was over 0.1 eV lower (about 14% of a typical barrier) in 24, and that much higher in 11. Only 10 of the lower ones were converged saddles that lead to the products, and those were at most 0.5 eV lower.", "As a test of the program alone, VASP made r²SCAN+rVV10 single points on the same structures for 1099 steps of smaller fragments without spin. Its barriers differed from our DFT code's by a mean 0.004 eV (0.6% of their mean size), and by at most 0.03."], "outcome": "The top is a saddle that was converged on DFT's forces, with a negative curvature along its mode. DFT relaxations from its two sides gave the structures before and after it. Those could stop at 0.05 eV/Å, so either may be a shelf and no true minimum.", "top_above_the_reactants_eV": {"rev-vdW-DF2": 1.1, "r²SCAN+rVV10": 1.14, "optB88-vdW": 1.16, "RPBE": 1.13, "range": "0.06 eV, 5% of their mean size (0.06 eV without RPBE)"}, "reaction_energy_eV": {"rev-vdW-DF2": 0.1, "r²SCAN+rVV10": 0.08, "optB88-vdW": 0.12, "RPBE": 0.12, "range": "0.04 eV, 38% of their mean size (0.04 eV without RPBE)", "signs": "agree"}, "rates": {"about": "By transition-state theory, at kT/h over the highest in free energy of the top and the two sides, with no tunnelling, diffusion or count of equivalent paths. Where two fragments meet, a constant is per site, and is to be multiplied by both coverages. The adsorbate's atoms vibrate harmonically on a rigid slab, with imaginary modes and those under 50 cm⁻¹ raised to that, which understates the entropy of what is loosely bound.", "°C": [200, 300, 400], "forward": {"rev-vdW-DF2_zero_point_change_to_the_top_eV": -0.17, "rev-vdW-DF2_prefactor_over_the_top_at_300_°C_per_s": "2.3e+12", "log10_rate_constant_per_s": {"rev-vdW-DF2": [2.5, 4.2, 5.5], "r²SCAN+rVV10": [2.1, 3.9, 5.2], "optB88-vdW": [1.9, 3.7, 5.1], "RPBE": [2.1, 4.0, 5.2], "range": [0.6, 0.5, 0.4], "range_without_RPBE": [0.6, 0.5, 0.4]}}, "backward": {"rev-vdW-DF2_zero_point_change_to_the_top_eV": -0.01, "rev-vdW-DF2_prefactor_over_the_top_at_300_°C_per_s": "5.5e+12", "log10_rate_constant_per_s": {"rev-vdW-DF2": [2.3, 4.1, 5.4], "r²SCAN+rVV10": [1.6, 3.6, 5.0], "optB88-vdW": [1.8, 3.8, 5.1], "RPBE": [2.1, 4.0, 5.3], "range": [0.7, 0.5, 0.4], "range_without_RPBE": [0.7, 0.5, 0.4]}}}, "in_rev-vdW-DF2": {"apart": {"CH3CC*": "C to 2 Al and 1 Zr; C to 1 Al and 1 Zr", "CH2CC*": "C to 2 Al and 1 Zr; C to 1 Al and 1 Zr; C to 1 Al", "H*": "H to 2 Al"}, "along_the_path": {"before": {"eV_against_the_top_on_the_structures_mesh": -0.92, "parting_C3–H5_Å": 1.1, "bonded": "C to 2 Al and 1 Zr; C to 1 Zr"}, "top": {"eV_against_the_top_on_the_structures_mesh": 0.0, "parting_C3–H5_Å": 1.64, "bonded": "C to 2 Al and 1 Zr (×2); C to 1 Al; H to 1 Al"}, "after": {"eV_against_the_top_on_the_structures_mesh": -0.99, "parting_C3–H5_Å": 3.44, "bonded": "C to 2 Al and 1 Zr; C to 1 Zr; H to 2 Al"}}, "at_the_top": {"bonds_to_the_slab_Å": {"C1–Al(s)": [1.99, 2.0], "C1–Zr(s)": [2.38], "C2–Al(s)": [2.32, 2.49], "C2–Zr(s)": [2.43], "C3–Al(s)": [2.31], "H5–Al(s)": [1.75]}, "own_bonds_Å": {"C1–C2": 1.42, "C2–C3": 1.45, "C3–H4": 1.1, "C3–H6": 1.1}, "bader_charge_e": -2.85, "bader_charges_e": {"C1": -1.56, "C2": -0.72, "C3": -0.21, "H4": 0.05, "H5": -0.44, "H6": 0.03}, "work_function_eV": {"clean": 4.21, "with_it": 4.14}, "d_band_centre_of_the_bonded_atoms_when_clean_eV": 1.24, "largest_move_of_a_slab_atom_Å": 0.24, "wavenumbers_cm-1": "1132i 158 228 292 323 349 482 497 559 864 942 1000 1060 1256 1392 1410 2974 3044", "structure_Å": "C1 0.00 0.00 0.58; C2 -0.99 0.95 0.91; C3 -0.85 2.02 1.88; H4 -0.03 1.92 2.60; H5 -0.21 3.44 1.35; H6 -1.75 2.45 2.33; Zr(s) -0.82 0.78 -1.51; Al(s) 1.84 0.32 -0.10; Al(s) -0.31 -1.83 -0.15; Al(s) -1.24 3.25 -0.05; Al(s) -3.16 1.10 0.10"}}, "run_times": ["a search for a fragment's poses with the learned potential PET-MAD (90 atoms): 507 s on 16 vCPUs (AMD EPYC).", "a search for a step's saddles with the learned potential PET-MAD (90 atoms): 742 s on 16 vCPUs (Intel Xeon).", "rev-vdW-DF2 search for a saddle and its ends in our DFT code, with the learned potential PET-MAD choosing the steps (90 atoms): 1,399 s on 16 vCPUs (Intel Xeon).", "rev-vdW-DF2 relaxation of a slab in our DFT code (84 atoms): 34 s on 16 vCPUs (Intel Xeon).", "rev-vdW-DF2 single point on a slab in our DFT code, with a search for lower electronic states, 3 runs (84 to 90 atoms): 63 to 272 s each on 16 vCPUs (AMD EPYC, Intel Xeon).", "r²SCAN+rVV10 single point on a slab in our DFT code, with a search for lower electronic states, 2 runs (84 to 90 atoms): 99 to 146 s each on 16 vCPUs (AMD EPYC).", "optB88-vdW single point on a slab in our DFT code, with a search for lower electronic states, 2 runs (84 to 90 atoms): 44 to 56 s each on 16 vCPUs (AMD EPYC).", "RPBE single point on a slab in our DFT code, with a search for lower electronic states, 2 runs (84 to 90 atoms): 31 to 42 s each on 16 vCPUs (AMD EPYC, Intel Xeon).", "searches for saddles and their ends with a learned potential, and not DFT (90 atoms): 25 s on one shared H100.", "rev-vdW-DF2 force constants of an adsorbate by finite differences in our DFT code (90 atoms): 1,394 s on 16 vCPUs (Intel Xeon)."]}